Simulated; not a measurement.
{"material": "ZnO with Mg on 33.3% of the cation sites, as a (0001) film at +1% biaxial strain", "wanted": "its permittivity, stiffness and piezoelectric constants", "series": ["ZnO with n Mg on cation sites, in a cell of 48 formula units, as a film at +1% strain: the number n changes", "ZnO with 16 Mg on cation sites, in a cell of 48 formula units, as a film: the strain changes"], "method": "Plane-wave PAW DFT in our DFT code, at 0 K, in a neutral periodic cell of 48 formula units, Zn32Mg16O48, with a smooth cutoff centred at 570 eV (510 in HSE06). Structures were searched with the learned potential PET-MAD, and relaxed on the forces of r²SCAN+rVV10. The cations are in one fixed quasi-random arrangement. The film is a bulk cell with no surfaces, whose plane is held at this strain from the same composition's stress-free wurtzite phase (positive is tensile). Its height is free. Values in r²SCAN, PBEsol and LDA are each relaxed again in that functional, on its own lattice. Gaps are between the last filled and the first empty level on four k-points that include Γ, after a search for lower electronic states, and HSE06's are on the r²SCAN+rVV10 structures. Optical permittivities and Born charges are by perturbation theory, on k-points that our DFT code refines. The ions' harmonic response, the stiffness and the Berry phases are by finite differences on a shifted 2×2×2 k-mesh.", "definitions": "Permittivities are relative and at fixed strain, stiffnesses are at fixed field, and piezoelectric constants are the proper ones. All are those of one domain, with no part from moving walls, hopping defects or a change of phase. Axis 3 is c, from a cation to the anion that it bonds along c, and the tensors are averaged about it. d33f = e33/C33 and e31f = e31 − e33·C13/C33 are a clamped film's, kt² = e33²/(e33² + ε₀·ε33·C33), and the sound speed is the longitudinal one at open circuit. Stiffnesses are the slopes of the stress in the strained state, and C13 is that of σ3. The effective polar frequency is that at which one vibration with all the Born charges' strength would give the ions' part of the permittivity. The shifts are means along axis 3, for a field or a strain along it, and linearity is tested only there. Coordinations are Hoppe's effective ones.", "known_errors": ["Mean errors of r²SCAN+rVV10 against measurements at room temperature, with marks that were set beforehand: undoped wurtzites' stiffness, 5% on 15 values (mark 10%); undoped wurtzites' piezoelectric constants, 17% on 6 values (mark 20%); undoped wurtzites' static permittivity, 8% on 5 values (mark 15%); d33 in wurtzite alloys other than AlScN, 57% on 4 values (mark 30%), which misses; their gain in d33, 37% on 6 changes with doping (mark 50%); wurtzites' optical permittivity, 12% on 11 values (mark 10%) and 37% on 5 changes with doping (mark 50%), which misses.", "For ZnO and its alloys alone, the sizes were off by these amounts: static permittivity +12 to +18% (2 values); constants e +9 to +43% (3 values); constants d +71 to +122% (2 values); stiffness −19 to +14% (5 values); optical permittivity +13 to +20% (7 values).", "Most alloys' measured values are films' or resonators', and laboratories differ by up to about half, so that error may not all be the method's. Strained films, GaN's piezoelectric constants and hosts other than AlN, GaN and ZnO weren't checked against measurements.", "Against denser k-meshes, in three alloys, the semilocal permittivities, stiffnesses and e33 moved by 0.2% at most, and the shears' e by under 2%.", "In 8 polar cells VASP, along our DFT code's patterns of shifts, differed on average by 12.6% in the ions' part of ε33, 1.2% in e33 and 0.3% in C33.", "In 12 nitride alloys, the standard deviation between two or three quasi-random arrangements was 0 to 8% in e33, 1 to 12% in d33f and 0 to 5% in ε33."], "phases": {"wurtzite": {"static_permittivity_33": {"r²SCAN+rVV10": 8.54, "r²SCAN": 8.62, "PBEsol": 9.35, "LDA": 8.8}, "static_permittivity_11": {"r²SCAN+rVV10": 7.39, "r²SCAN": 7.48, "PBEsol": 8.14, "LDA": 7.69}, "optical_permittivity_33": {"r²SCAN+rVV10": 3.72, "r²SCAN": 3.7, "PBEsol": 4.19, "LDA": 4.09}, "optical_permittivity_11": {"r²SCAN+rVV10": 3.67, "r²SCAN": 3.65, "PBEsol": 4.12, "LDA": 4.02}, "e33_C_per_m2": {"r²SCAN+rVV10": 1.64, "r²SCAN": 1.57, "PBEsol": 1.56, "LDA": 1.64}, "e31_C_per_m2": {"r²SCAN+rVV10": -0.61, "r²SCAN": -0.58, "PBEsol": -0.58, "LDA": -0.63}, "e15_C_per_m2": {"r²SCAN+rVV10": -0.44, "r²SCAN": -0.42, "PBEsol": -0.42, "LDA": -0.45}, "d33f_pm_per_V": {"r²SCAN+rVV10": 9.47, "r²SCAN": 9.04, "PBEsol": 9.3, "LDA": 9.0}, "e31f_C_per_m2": {"r²SCAN+rVV10": -1.63, "r²SCAN": -1.52, "PBEsol": -1.52, "LDA": -1.64}, "thickness_coupling_kt2_percent": {"r²SCAN+rVV10": 17.0, "r²SCAN": 15.7, "PBEsol": 14.9, "LDA": 15.9}, "C33_GPa": {"r²SCAN+rVV10": 173, "r²SCAN": 174, "PBEsol": 168, "LDA": 182}, "C11_GPa": {"r²SCAN+rVV10": 204, "r²SCAN": 203, "PBEsol": 194, "LDA": 210}, "C12_GPa": {"r²SCAN+rVV10": 120, "r²SCAN": 115, "PBEsol": 111, "LDA": 124}, "C13_GPa": {"r²SCAN+rVV10": 108, "r²SCAN": 103, "PBEsol": 100, "LDA": 112}, "C44_GPa": {"r²SCAN+rVV10": 46, "r²SCAN": 47, "PBEsol": 43, "LDA": 45}, "sound_speed_along_c_km_per_s": {"r²SCAN+rVV10": 6.62, "r²SCAN": 6.61, "PBEsol": 6.47, "LDA": 6.65}, "gap_eV": {"r²SCAN+rVV10": 2.03, "r²SCAN": 2.07, "PBEsol": 1.49, "LDA": 1.6, "HSE06": 3.32}, "lattice_constants_A": {"r²SCAN+rVV10": [3.271, 5.098], "r²SCAN": [3.279, 5.115], "PBEsol": [3.277, 5.121], "LDA": [3.237, 5.058]}, "what_explains_them_in_r²SCAN+rVV10": {"c_over_a": 1.558, "mean_u": 0.3889, "least_and_most_buckling_of_a_column_A": [0.56, 0.57], "volume_per_cation_site_A3": 23.62, "density_g_per_cm3": 4.758, "by_element": {"Zn": {"coordination": 4.0, "bond_A": 1.978, "bader_charge_e": 1.28, "born_charge_11_33_e": [2.03, 2.06], "shift_against_O_pm_per_MV_per_cm": 0.32, "shift_against_O_pm_per_percent_of_strain": 1.44}, "Mg": {"coordination": 4.0, "bond_A": 1.968, "bader_charge_e": 1.74, "born_charge_11_33_e": [1.89, 1.98], "shift_against_O_pm_per_MV_per_cm": 0.29, "shift_against_O_pm_per_percent_of_strain": 1.65}, "O": {"coordination": 4.0, "bond_A": 1.974, "bader_charge_e": -1.43, "born_charge_11_33_e": [-1.98, -2.03]}}, "mean_stress_in_the_plane_GPa": 2.0, "effective_polar_frequency_11_33_per_cm": [435, 393], "ions'_part_of_the_permittivity_33": {"linear": 4.82, "between fields of ±1 MV/cm": 4.82}, "with_the_ions_clamped": {"e33_C_per_m2": -0.45, "C33_GPa": 278}, "ions'_part_of_e33_C_per_m2": {"linear": 2.09, "between strains of ±0.5%": 2.09}}}}, "changes": {"from": "ZnO with Mg on 33.3% of the cation sites, as a (0001) film at 0% biaxial strain", "the wurtzite phase's static permittivity along c": {"r²SCAN+rVV10": 0.32, "r²SCAN": 0.31, "PBEsol": 0.33, "LDA": 0.31, "methods_agree_on_the_sign": "yes"}, "the wurtzite phase's e33, in C/m²": {"r²SCAN+rVV10": 0.19, "r²SCAN": 0.18, "PBEsol": 0.18, "LDA": 0.19, "methods_agree_on_the_sign": "yes"}, "the wurtzite phase's d33 with its plane clamped, in pm/V": {"r²SCAN+rVV10": 2.13, "r²SCAN": 1.99, "PBEsol": 2.04, "LDA": 1.98, "methods_agree_on_the_sign": "yes"}, "the wurtzite phase's thickness coupling kt², in %": {"r²SCAN+rVV10": 4.3, "r²SCAN": 3.9, "PBEsol": 3.8, "LDA": 4.0, "methods_agree_on_the_sign": "yes"}, "the wurtzite phase's C33, in GPa": {"r²SCAN+rVV10": -24, "r²SCAN": -23, "PBEsol": -22, "LDA": -24, "methods_agree_on_the_sign": "yes"}}, "r²SCAN+rVV10_structure_of_the_wurtzite_phase": {"cell_A": [[9.814, 0.0, 0.0], [0.0, 11.332, 0.0], [0.0, 0.0, 10.196]], "fractional_positions": {"Zn": "0.0000 0.0000 0.9981; 0.1692 0.2484 0.9995; 0.9998 0.1658 0.2485; 0.0003 0.0002 0.4988; 0.1653 0.2521 0.4997; 0.0000 0.1682 0.7493; 0.1697 0.4168 0.7516; 0.9985 0.6653 0.2496; 0.1655 0.9163 0.2508; 0.9995 0.4985 0.5014; 0.0009 0.6673 0.7508; 0.1665 0.9164 0.7505; 0.3335 0.1671 0.2527; 0.5013 0.4161 0.2519; 0.5014 0.2499 0.5015; 0.3362 0.5007 0.0029; 0.4990 0.7511 0.0000; 0.5013 0.9167 0.2502; 0.4998 0.7493 0.5002; 0.4989 0.9157 0.7507; 0.8321 0.2488 0.9995; 0.6668 0.1653 0.2502; 0.6669 0.9987 0.5010; 0.8331 0.2502 0.4996; 0.6665 0.1676 0.7504; 0.8327 0.4170 0.7515; 0.6642 0.4998 0.0006; 0.8333 0.9154 0.2499; 0.6690 0.5005 0.5004; 0.8324 0.7487 0.5009; 0.6665 0.6671 0.7512; 0.8347 0.9180 0.7497", "Mg": "0.1658 0.4163 0.2480; 0.0002 0.5001 0.9979; 0.1649 0.7504 0.0006; 0.1645 0.7504 0.4997; 0.3321 0.0007 0.0008; 0.4994 0.2513 0.0000; 0.3330 0.9995 0.4992; 0.3329 0.1660 0.7489; 0.5005 0.4178 0.7484; 0.3340 0.6682 0.2507; 0.3325 0.5001 0.4993; 0.3329 0.6660 0.7511; 0.6679 0.0000 0.9978; 0.8329 0.4163 0.2482; 0.8349 0.7504 0.9977; 0.6667 0.6676 0.2485", "O": "0.9995 0.9994 0.1934; 0.1670 0.2496 0.1944; 0.9998 0.1669 0.4436; 0.1666 0.4176 0.4416; 0.0007 0.0011 0.6937; 0.1673 0.2506 0.6944; 0.0004 0.1672 0.9439; 0.1681 0.4169 0.9470; 0.9995 0.4986 0.1914; 0.1666 0.7492 0.1944; 0.9992 0.6657 0.4449; 0.1668 0.9163 0.4449; 0.0009 0.4995 0.6967; 0.1676 0.7497 0.6936; 0.0004 0.6664 0.9450; 0.1673 0.9163 0.9451; 0.3332 0.0002 0.1949; 0.5000 0.2499 0.1935; 0.3333 0.1667 0.4475; 0.5004 0.4170 0.4474; 0.3331 0.0000 0.6929; 0.4991 0.2508 0.6967; 0.3352 0.1659 0.9423; 0.4996 0.4165 0.9419; 0.3335 0.5007 0.1982; 0.5000 0.7501 0.1949; 0.3313 0.6668 0.4446; 0.4997 0.9166 0.4449; 0.3345 0.5009 0.6925; 0.4993 0.7491 0.6951; 0.3317 0.6674 0.9449; 0.4993 0.9182 0.9454; 0.6673 0.9995 0.1916; 0.8330 0.2497 0.1944; 0.6667 0.1656 0.4447; 0.8337 0.4163 0.4418; 0.6663 0.0001 0.6959; 0.8329 0.2507 0.6940; 0.6651 0.1666 0.9450; 0.8328 0.4167 0.9463; 0.6667 0.5005 0.1954; 0.8329 0.7494 0.1914; 0.6663 0.6667 0.4420; 0.8334 0.9158 0.4445; 0.6672 0.5008 0.6947; 0.8335 0.7504 0.6958; 0.6669 0.6674 0.9463; 0.8334 0.9165 0.9439"}}, "run_times": ["one phase's search with PET-MAD, and its r²SCAN+rVV10 relaxations in our DFT code (96 atoms): 125 s on 4 vCPUs (AMD EPYC).", "one phase's search with PET-MAD, and its r²SCAN+rVV10 relaxations in our DFT code (96 atoms): 111 s on 8 vCPUs (AMD EPYC).", "one phase's r²SCAN+rVV10 relaxations in our DFT code as a clamped film, with starts and steps from PET-MAD (96 atoms): 111 s on 8 vCPUs (AMD EPYC).", "r²SCAN+rVV10 relaxations and responses to fields and strains, for 1 phase, in our DFT code (96 atoms): 107 s on one H200.", "the phases relaxed again in r²SCAN, in our DFT code, with steps from PET-MAD (96 atoms): 89 s on 8 vCPUs (AMD EPYC).", "r²SCAN relaxations and responses to fields and strains, for 1 phase, in our DFT code (96 atoms): 72 s on one H200.", "the phases relaxed again in PBEsol, in our DFT code, with steps from PET-MAD (96 atoms): 70 s on 8 vCPUs (AMD EPYC).", "PBEsol relaxations and responses to fields and strains, for 1 phase, in our DFT code (96 atoms): 59 s on one H200.", "the phases relaxed again in LDA, in our DFT code, with steps from PET-MAD (96 atoms): 72 s on 8 vCPUs (AMD EPYC).", "LDA relaxations and responses to fields and strains, for 1 phase, in our DFT code (96 atoms): 53 s on one H200.", "HSE06 single points in our DFT code, with a search for lower electronic states (96 atoms): 18 s on one H200."]}